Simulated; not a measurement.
{"formula": "Pa2GeSbH2", "space_group": "P-3m1", "property": "Bader charges", "method": {"name": "r²SCAN, with Bader's analysis of the density", "program": "our DFT code", "known_error": "In our tests on over 100 crystals, our DFT code's and VASP's mean charges of an element differed by 0.01 e in the median, and by about 0.3 e at most, in perchlorates, where our DFT code's match a calculation with all the electrons."}, "notes": ["A Bader charge is not an oxidation state: in a salt it's usually smaller, and in an alloy it also counts how the atoms share the space.", "Our own script averages the atoms' charges, and gives any maximum of the density on a bond between two like atoms of a non-metal or metalloid to those atoms.", "The values leave out spin–orbit coupling.", "The remaining notes are on the crystal's structure and ground state.", "Few compounds of Pa have been made, so a missing competing phase is likelier than usual.", "A partly filled 5f shell has several states in r²SCAN, and a calculation can end in one that is up to 0.1 eV per atom above the lowest, with another gap and another ranking of the magnetic orders. In our tests, r²SCAN's volumes for metals with moments on uranium, plutonium or americium ran from 6% too small to 15% too large.", "The ground state's moments on protactinium are the spins alone, without the orbital moments that spin–orbit coupling brings. The real moments on protactinium, and their order, may be quite different, and in many such metals they vanish.", "r²SCAN puts the filled 5f levels of protactinium too high and the empty ones too low, so the real gap may be much wider than r²SCAN's.", "r²SCAN can choose the wrong magnetic order, or give one to a crystal that really has none."], "structure": {"cell": {"a": 3.966, "c": 7.986}, "sites": [["Pa", "2d", "1/3", "2/3", 0.2293], ["Ge", "1a", 0, 0, 0], ["Sb", "1b", 0, 0, 0.5], ["H", "2d", "1/3", "2/3", 0.7609]], "relaxed_in": "r²SCAN", "starting_structure": "a calculated one from the Alexandria database"}, "values": {"mean_charges_e": {"Pa": 1.75, "Ge": -1.32, "Sb": -1.05, "H": -0.57}, "mean_basin_volumes_Å3": {"Pa": 20.8, "Ge": 24.0, "Sb": 30.2, "H": 6.5}}, "ground_state": {"method": "r²SCAN", "program": "our DFT code", "energy_above_hull_meV_per_atom": 0, "magnetic_order": "antiferromagnetic"}, "run_times": {"this_property": ["Our DFT code, r²SCAN single point with Bader charges (12 atoms, 588 k-points, spin-polarised): 36 s on 16 vCPUs (Intel Xeon)."]}}